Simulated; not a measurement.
{"formula": "Li2Cu4S3", "space_group": "C2/m", "property": "spin–orbit splittings at the band edges", "method": {"name": "r²SCAN with spin–orbit coupling", "program": "dft", "known_error": "In our tests on 11 semiconductors with no atom heavier than tellurium, r²SCAN's split-off energies were typically 5% under the measured ones (in Carrier and Wei, arXiv:cond-mat/0403409), while its gaps are usually too narrow, and its spin splittings have had only one test against measurement (Sakano et al., arXiv:1205.3005)."}, "notes": ["The bands, and so the gap, were made self-consistent with spin–orbit coupling, with no atom moved.", "The crystal has an inversion, which with time reversal keeps every level twofold, so no band's spins are split.", "The remaining notes are on the crystal's structure and ground state.", "r²SCAN puts Cu's and Ag's filled d levels too high, so such a compound's gap is typically 0.6 to 1.1 eV too narrow, and can close."], "caution": "The crystal's structure or ground state is in some doubt; see the notes after the results.", "values": {"r²SCAN_gap_without_the_coupling_eV": 0.31, "r²SCAN_gap_with_the_coupling_eV": 0.31, "valence_top_at": "Γ", "conduction_bottom_at": "Γ", "valence_spin_splitting_meV": 0, "valence_spin_splitting_coefficient_α_eV_Å": 0, "conduction_spin_splitting_meV": 0, "conduction_spin_splitting_coefficient_α_eV_Å": 0}, "structure": {"cell": {"a": 15.615, "b": 3.769, "c": 9.823, "beta": 107.85}, "sites": [["Li", "4i", 0.1762, 0, 0.4165], ["Li", "4i", 0.2717, 0, 0.1405], ["Cu", "4i", 0.0836, 0, 0.9672], ["Cu", "4i", 0.086, 0, 0.6146], ["Cu", "4i", 0.4569, 0, 0.8643], ["Cu", "4i", 0.4593, 0, 0.5946], ["S", "4i", 0.0128, 0, 0.259], ["S", "4i", 0.3306, 0, 0.4065], ["S", "4i", 0.3351, 0, 0.9386]], "relaxed_in": "r²SCAN", "starting_structure": "a calculated one from the Alexandria database"}, "ground_state": {"method": "r²SCAN", "program": "dft", "energy_above_hull_meV_per_atom": 29, "magnetic_order": "none"}, "notes_on_the_results": {"notes": ["Without the coupling, neither edge is a threefold level that lies clear of the other bands, so no split-off energy is given.", "The remaining notes are on the crystal's structure and ground state.", "Learned potentials relaxed some other structures of this formula and put them higher, and DFT didn't calculate them, so one may still be lower."]}, "run_times": {"this_property": ["r²SCAN+SOC single point with band energies (18 atoms, 60 k-points, with a search for the band edges over many further k-points): 34 s on 16 vCPUs (Intel Xeon)."]}}